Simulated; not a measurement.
{"formula": "BaAgCuS2", "space_group": "Cmme", "property": "elastic stiffness", "method": {"name": "r²SCAN, from the stresses under strains of about 1% with the atoms relaxed, at 0 K", "program": "dft", "known_error": "In our tests of r²SCAN on semiconductors and insulators without moments, the bulk modulus was typically 6% from the measured one (167 crystals), and the shear modulus 4%, mostly too high (57)."}, "notes": ["The constants are the independent ones, in Voigt's notation, with x along a and y in the plane of a and b.", "The first three moduli are a polycrystal's, as Hill's means of Reuss's and Voigt's bounds, and they give the sound speeds and the Debye temperature. The hydrostatic bulk modulus is a single crystal's, in the limit of zero pressure. The minimum conductivity is Cahill's estimate of what vibrations alone would carry in the same solid fully disordered, at high temperature, and isn't the crystal's.", "An elastically stable crystal can still have unstable vibrations.", "The remaining notes are on the crystal's structure and ground state.", "r²SCAN puts Cu's and Ag's filled d levels too high, so such a compound's gap is typically 0.6 to 1.1 eV too narrow, and can close."], "caution": "Some of these results are doubtful; see the notes after them.", "values": {"bulk_modulus_GPa": 55.8, "shear_modulus_GPa": 16.9, "young_modulus_GPa": 46.1, "poisson_ratio": 0.36, "elastically_stable": true, "elastic_constants_GPa": {"C11": 67.6, "C12": 28.4, "C13": 40.1, "C22": 118, "C23": 57.6, "C33": 85.2, "C44": 32.3, "C55": 31.5, "C66": 3.3}, "density_g_per_cm3": 5.62, "hydrostatic_bulk_modulus_GPa": 53.5, "bulk_modulus_bounds_GPa": [53.5, 58.1], "shear_modulus_bounds_GPa": [10.8, 23.1], "universal_anisotropy_index": 5.8, "bulk_over_shear_modulus": 3.3, "young_moduli_along_x_y_z_GPa": [48.7, 78.9, 45.7], "linear_compressibilities_along_x_y_z_per_TPa": [10.8, 3.93, 4.02], "longitudinal_sound_speed_km_per_s": 3.73, "transverse_sound_speed_km_per_s": 1.73, "mean_sound_speed_km_per_s": 1.95, "debye_temperature_K": 207, "minimum_lattice_thermal_conductivity_W_per_m_K": 0.51}, "structure": {"cell": {"a": 5.902, "b": 13.689, "c": 5.451}, "sites": [["Ag", "4a", 0.25, 0, 0], ["Ba", "4g", 0, 0.25, 0.2448], ["Cu", "4d", 0, 0, 0.5], ["S", "8m", 0, 0.1258, 0.741]], "relaxed_in": "r²SCAN", "starting_structure": "a calculated one from the Alexandria database"}, "ground_state": {"method": "r²SCAN", "program": "dft", "energy_above_hull_meV_per_atom": 37, "magnetic_order": "none"}, "notes_on_the_results": {"notes": ["The crystal is so anisotropic that its polycrystal's shear modulus, and what follows from that, is only a rough guide."]}, "run_times": {"this_property": ["r²SCAN relaxation in a fixed cell for the elastic constants, 6 runs (10 atoms, 96 k-points): from 11 s (4 steps) to 16 s (5 steps) on 16 vCPUs (AMD EPYC), summing to 74 s.", "r²SCAN relaxation in a fixed cell for the elastic constants (10 atoms, 96 k-points, 1 step): 15 s on 4 vCPUs (AMD EPYC).", "Together these used 21 vCPU-minutes."]}}